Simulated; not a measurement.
{"fragment": "SiCl4", "formula": "SiCl4", "covered_by": "Cl*, 9 in the cell, or 5.7 a nm²", "face": "PtSi(011)", "about": "Part of a network of reactions for the thermal atomic layer deposition of PtSi on itself. The slab was cut from the crystal at rev-vdW-DF2's lattice (a = 5.657, b = 3.626, c = 5.967 Å), and is 8.2 Å thick, with its lowest 50% of atoms held and Si outermost. In rev-vdW-DF2 it had the lowest surface energy of 37 endings of 9 low-index faces that aren't polar, each in its smallest cell, at chemical potentials midway between those of the film's equilibria with its two neighbouring solids. In rev-vdW-DF2's tests of this slab with Cl, CO and an adatom, a finer k-mesh than the energies' moved an energy of adsorption by up to 0.02 eV (1.4%), and more held layers by 0.11 eV (9.7%), where the percentages are of those energies' mean size.", "method": "Plane-wave PAW DFT in our DFT code. rev-vdW-DF2 made the structures and vibrations, from starts that learned potentials proposed, and r²SCAN+rVV10, optB88-vdW and RPBE are single points on those structures. optB88-vdW is close kin to rev-vdW-DF2, so their agreement shows little. RPBE has no dispersion, so it binds large fragments too weakly, to the slab and to each other. A star marks what is adsorbed. Energies are electronic, with no zero-point energy unless they say so. PET-MAD ran with D3 dispersion. The slab is Pt48Si48, with its lowest 48 atoms held, in a cell of 1.58 nm² by 30 Å, with a dipole correction. Its k-mesh is 2×2 shifted for structures and 2×2 shifted for energies, which are extrapolated from a Gaussian smearing of 0.2 eV. Each energy had a search for lower electronic states. rev-vdW-DF2's also tested for a magnet, and the other methods have spin only where it found one. In a bond or a structure the slab's atoms are marked (s) and the layer's (l), and z is from the slab's highest atom under the layer alone. Atoms count as bonded within 1.22 times the sum of their covalent radii plus 0.1 Å, and hollows of different stacking aren't told apart. Wavenumbers are with the slab held still, so by the reduced mass the stretch of a bond to one of its atoms is too low, by up to about half where that atom is much the lighter. The layer is held still too, so the stretch of a heavy atom's bond to one of its light atoms can be several times too low. The layer's copies are spectators, and whatever the equation names is added to them. Every structure has that same count, which stay whole on the slab but are arranged anew, and its energy is taken against the layer alone, as its own search arranged it, which needn't be the lowest way. What is added can squeeze the spectators into the rest of a small cell, which can cost more than on a wide face at this coverage. Only a metal atom that is added, bare or in a complex, may bond to spectators, and not if one of its ligands is their like. Any other bond to one counts as another species, and so as another step. Whether such a layer would form, or last at a process's temperature, isn't tested here.", "the_layer_alone_in_rev-vdW-DF2": {"copies_by_their_bonds": {"Cl to 1 Si": 8, "Cl to 1 Pt and 1 Si": 1}}, "known_errors": ["Against 9 binding energies of H, O and small molecules on Ru, Rh and Ir, derived from measurements, the mean absolute error was 0.33 eV (29% of the mean size) in rev-vdW-DF2, 0.49 (43%) in r²SCAN+rVV10, 0.33 (29%) in optB88-vdW and 0.29 (25%) in RPBE. In rev-vdW-DF2, all of them were too strong. RPBE's error is mostly that of NH₃ and two alkanes, which it binds too weakly or not at all. In rev-vdW-DF2, 7 differences between them of over 0.2 eV (0.61 on average) were 25% off, and 100% had the right sign. So rev-vdW-DF2 missed our pass mark (0.2 eV and 25%, with differences under 50% off and 85% right in sign). Trends between faces are barely tested. No measured case had a halogen, a precursor or a large ligand, or was on Mo or a compound.", "That check is of clean faces. Among spectators only two values were checked, water's binding among O on Ru and CO's barrier to burning among O on Rh (with 0.44 of a layer, against the measured 0.5), and the mean absolute error was 0.18 eV (20% of the mean size) in rev-vdW-DF2, 0.33 (37%) in r²SCAN+rVV10, 0.18 (21%) in optB88-vdW and 0.27 (30%) in RPBE. These are too few for a pass.", "A lower arrangement may exist. A fragment that is no step's reactant has seldom had such a start.", "Of 161 random states and tops on covered faces, a search twice as long from another seed found one lower by over 0.1 eV for 29 (18%), by 1.12 eV at most, and only a higher one for 25. It found one for 1 of the 2 that had none.", "In 14 random cases with no spin in the narrower cells, VASP's r²SCAN+rVV10 gave the saddles' heights over their two ends within 0.008 eV of this program's on average (1.0% of their mean size), and 0.04 eV at worst."], "search": "The learned potential PET-MAD relaxed 112 starts, and then 64 changes to the lowest. The starts brought the free molecule down onto the layer or into a hole in it, or took its poses from the clean face, so a lower form may lie behind a barrier. Another learned potential relaxed the lowest again. DFT relaxed 5 of the proposed structures.", "reaction": "SiCl4(g) → SiCl4*", "its_energy_eV": {"covered": {"rev-vdW-DF2": -0.28, "r²SCAN+rVV10": -0.32, "optB88-vdW": -0.4, "RPBE": 0.17, "range": "0.57 eV, 195% of their mean size (0.12 eV without RPBE)", "signs": "differ, but only by RPBE's"}, "clean": {"rev-vdW-DF2": -0.39, "r²SCAN+rVV10": -0.44, "optB88-vdW": -0.51, "RPBE": 0.24}}, "rise_from_the_clean_face_eV": {"rev-vdW-DF2": 0.11, "r²SCAN+rVV10": 0.12, "optB88-vdW": 0.11, "RPBE": -0.08, "range": "0.20 eV, 190% of their mean size (0.01 eV without RPBE)", "signs": "differ, but only by RPBE's"}, "in_rev-vdW-DF2": {"bonded": "it lies clear of the slab", "bonded_on_the_clean_face": "no bond to the slab", "bonds_to_the_slab_Å": "none, and the nearest contact is 4.79 Å", "own_bonds_Å": {"Cl1–Si2": 2.04, "Si2–Cl3": 2.04, "Si2–Cl4": 2.04, "Si2–Cl5": 2.04}, "bader_charge_e": 0.0, "bader_charges_e": {"Cl1": -0.72, "Si2": 2.87, "Cl3": -0.71, "Cl4": -0.72, "Cl5": -0.72}, "work_function_eV": {"the_layer_alone": 5.52, "with_it": 5.53}, "wavenumbers_cm-1": "13 17 23 30 31 38 139 141 207 208 208 396 584 587 592", "to_the_nearest_spectators_Å": ["Cl4–Cl(l) 3.64", "Cl3–Cl(l) 3.66", "Cl4–Cl(l) 3.69"], "structure_Å": "Cl1 0.00 0.00 4.51; Si2 0.77 -1.84 4.92; Cl3 2.79 -1.83 4.61; Cl4 -0.09 -3.22 3.70; Cl5 0.39 -2.32 6.86; Cl(l) 2.73 -4.17 1.61; Cl(l) 2.44 0.25 1.61; Cl(l) -2.53 -5.03 1.61"}, "doubts": ["Some of these results are doubtful; see the notes after them."], "notes_on_the_results": {"doubts": ["SiCl4*, with the layer, moves an atom of the slab by about 0.76 Å, so it doesn't simply lie on the face as that was cut."]}, "run_times": ["a search for a fragment's layers with the learned potential PET-MAD (120 atoms): 2,849 s on 16 vCPUs (AMD EPYC).", "anneals by molecular dynamics, and relaxations with a learned potential, and not DFT (105 atoms): 107 s on one shared H100.", "relaxations with a learned potential, and not DFT, 2 runs (105 to 110 atoms): 1 to 2 s each on one shared H100.", "rev-vdW-DF2 relaxation of a slab in our DFT code, 8 runs (105 to 110 atoms): 108 to 705 s each on 16 vCPUs (AMD EPYC, Intel Xeon).", "rev-vdW-DF2 single point on a slab in our DFT code, with a search for lower electronic states, 4 runs (105 to 110 atoms): 38 to 1,202 s each on 16 vCPUs (AMD EPYC, Intel Xeon).", "a search for a fragment's poses with the learned potential PET-MAD (101 atoms): 627 s on 16 vCPUs (Intel Xeon).", "a search for a fragment's poses among spectators with the learned potential PET-MAD (110 atoms): 501 s on 16 vCPUs (AMD EPYC).", "r²SCAN+rVV10 single point on a slab in our DFT code, with a search for lower electronic states, 2 runs (105 to 110 atoms): 203 to 314 s each on 16 vCPUs (AMD EPYC, Intel Xeon).", "optB88-vdW single point on a slab in our DFT code, with a search for lower electronic states, 2 runs (105 to 110 atoms): 51 to 52 s each on 16 vCPUs (AMD EPYC).", "RPBE single point on a slab in our DFT code, with a search for lower electronic states, 2 runs (105 to 110 atoms): 56 to 65 s each on 16 vCPUs (Intel Xeon).", "rev-vdW-DF2 force constants of an adsorbate by finite differences in our DFT code (110 atoms): 567 s on 16 vCPUs (AMD EPYC)."]}